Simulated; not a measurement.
{"defect": "interstitial H", "place": "1.4 Å into the amorphous SiO₂ from interface 2, the first interface of SiO₂ with ZrO₂", "stack": "ZrO₂/SiO₂ on Si(001)", "series": ["interstitial H in a stack of ZrO₂/SiO₂ on Si(001), by its depth at interface 2, the first interface of SiO₂ with ZrO₂"], "model": "The clean cell has 289 atoms and is 10.9 × 10.9 Å in the plane. It repeats 16 Å of Si, 6 Å of amorphous SiO₂, 10 Å of amorphous ZrO₂ and 6 Å of amorphous SiO₂, with no vacuum. The cell is a periodic stack of 16 Å of Si(001), at its own r²SCAN lattice in the plane, and 10 Å of amorphous ZrO₂, of about 5.5 g/cm³, with 6 Å of amorphous SiO₂ between them on each side. The channel's two faces have 24 Si–O and 4 Si–H bonds, and 2 Si–Si between their own atoms. The film has just enough oxygen to close every shell. The learned potentials NEP89 and PET-MAD melted the film and cooled it over about 160 ps, with restraints that kept the faces' chosen bonds, the layers and a small dipole, and kept it from crystallising. It was chosen from several such quenches for a clean gap and a weak field in the channel, in r²SCAN, as HfO₂/SiO₂ on Si(001), whose elements were then changed. r²SCAN made and undid 12 defects in it, to let it settle, and relaxed its atoms and its period. A real interface has many local structures, and this is only one model.", "method": "Plane-wave PAW DFT in our DFT code, with waves that fade out about a cutoff of 510 eV and end at 561, the one k-point (¼, ¼, ¼) and 0.01 eV of Gaussian smearing. The meta-GGA r²SCAN and the screened hybrid HSE06 each relaxed all the atoms, at a fixed lattice. The learned potential PET-MAD, which knows no charge, relaxed 74 starts near this site and proposed 28 forms. Rough neutral single points, and then the relaxed states' orbitals, suggested which charges could be stable with the Fermi level between about -1.6 and 2.7 eV on HSE06's scale below. No charge past ±4 was tried, nor past ±2 in a cell that differs from the clean one only by an O atom or an added H. r²SCAN relaxed the likeliest forms, and some that were built by rule, with the charge +1, 0 or −1. In each charge that it held, it also relaxed any new form among the lowest two that another learned potential found from those forms and 32 or more distortions. That search had two rounds, whose starts and forms are counted together, repeats included. The second had more and other distortions, and handed up to twice as many forms to r²SCAN. HSE06 relaxed the lowest of them and further starts, with the charge +1 or −1. Each charge's lowest state was then solved again, in every functional, with a free spin and a search for lower electronic states. A charge counts only if it stays at the defect. Its periodic images are removed by this study's own solution of Komsa and Pasquarello's model, with a Gaussian charge and a fitted dipole between layers of calculated permittivity, lined up at the far atoms. As a check, HSE06 relaxed each state again in a cell of twice the area, without that search. A layer's band edges are calculated apart, in the same functional on a k-mesh, and lined up by the potential at its inner atoms. They are the bulk material's, and lack a thin layer's confinement, though a monolayer's are those of the lone sheet. A crystal's have r²SCAN's shift from spin–orbit coupling, which nothing else has, and a glass's lie in the tails of its bands. No energy has vibrations or temperature.", "known_errors": "Against 10 measured levels of dangling bonds at Si and SiC under SiO₂, HSE06 was 0.58 eV off on average (28% of the gap). That failed our check, as it did no better between like cases than predicting no change. On Si its +1/0 levels were on average 0.31 eV too low (28%), and its 0/−1 levels 0.13 eV too high (12%). On SiC those of a C adatom over a second-layer C, which may not be the measured centre, were 2.01 eV too high (62%). Against 46 measured levels of main-group defects in bulk crystals, placed in the middle of such stacks' channels, HSE06 gave a value for 43, and was 0.13 eV off on average (7% of the gap). That missed our marks, but beat predicting no change between like cases. Against 24 measured levels of transition metals placed likewise, HSE06 was 0.18 eV off on average (13% of the gap). That passed our check. Against 9 measured levels in insulators, which are less surely assigned, HSE06 gave a value for 7, and was 0.54 eV off on average (8% of the insulator's calculated gap), mostly too low. That missed our marks, but beat predicting no change between like cases. Against 36 measured valence offsets at insulators, HSE06 was 0.73 eV off on average (36% of their size), mostly too low. That missed our marks, but beat predicting no change between like cases. HSE06's isotropic hyperfine couplings were a median of 22% from 9 measured ones. That missed our marks, but beat predicting no change between like cases. This stack's HSE06 barrier for holes from Si into amorphous SiO₂, as a mean over its interfaces, is 0.61 eV (14%) under the median of 4 laboratories' measurements. This stack's HSE06 barrier for electrons from the valence edge of Si into amorphous SiO₂, as a mean over its interfaces, is 0.63 eV (15%) under the median of 2 laboratories' measurements. A 4×4 k-mesh moved r²SCAN's formation energies of seven defects by up to 0.03 eV (about 1%) in a stack on Si that is 12 Å wide, and a Si vacancy's by 0.18 eV (about 5%) in one of 11 Å. The search for forms had one round unless the method says two, and it can miss a lower one, above all in a glass. After one round, a harder search put some charge over 0.1 eV lower in r²SCAN in 18 of 70 random defects, by 0.55 eV on average (19% of those formation energies) and up to 1.3. After two, a third round did so in 8 of 50 others, by 0.47 eV on average (23% of those formation energies) and up to 1.0. A state with fewer than two unpaired electrons had our DFT code's light search for lower electronic states, and its standard one lowered none of 180 such states. In 139 defects, VASP's r²SCAN levels on the same structures differed by 0.02 eV on average (0.8% of the first layer's HSE06 gap).", "notes": ["The defect may have further levels in its own layer's wider gap, since a charge whose orbital lies in the bands of Si can't be kept on it here.", "In charge −1 it lies 1.0 Å into the amorphous ZrO₂ from interface 2, the first interface of SiO₂ with ZrO₂."], "conventions": "Edges, levels and orbitals count from each functional's own valence edge of Si, where that layer comes nearest to the defect. A formation energy has the Fermi level there, and exchanges atoms with H₂ molecules. Atoms keep their numbers in the clean stack. The near atoms' places count from the defect's centre, with z across the layers. Each is at its periodic image nearest that, so a bond may cross the cell's edge. An IAO charge is an atom's charge in our DFT code's intrinsic atomic orbitals. A distortion includes any shift of whole layers against each other, which so small a cell can exaggerate.", "band_edges_eV": {"HSE06": {"Si": {"valence": 0.0, "conduction": 1.13}, "amorphous SiO₂": {"valence": -3.58, "conduction": 3.9}, "amorphous ZrO₂": {"valence": -3.09, "conduction": 1.97}}, "HISS": {"Si": {"valence": 0.0, "conduction": 1.41}, "amorphous SiO₂": {"valence": -4.08, "conduction": 4.46}, "amorphous ZrO₂": {"valence": -3.52, "conduction": 2.34}}, "TASK": {"Si": {"valence": 0.0, "conduction": 1.0}, "amorphous SiO₂": {"valence": -3.33, "conduction": 5.17}, "amorphous ZrO₂": {"valence": -2.83, "conduction": 1.84}}, "r²SCAN": {"Si": {"valence": 0.0, "conduction": 0.76}, "amorphous SiO₂": {"valence": -2.98, "conduction": 3.38}, "amorphous ZrO₂": {"valence": -2.63, "conduction": 1.36}}, "G₀W₀ from HSE06, in the bulk crystal, on HSE06's scale, with no like correction to the defect's levels": {"known_error": "G₀W₀'s edges aren't shown to be better than the hybrids'. It has no vertex terms or vibrations, its gap of Si is 1.41 eV, or 26% over the 1.12 measured at room temperature, and a start from r²SCAN made seven crystals' gaps 6 to 15% narrower.", "Si": {"valence": -0.55, "conduction": 0.86}}}, "lowest held charges as the Fermi level rises through the gap of Si": {"HSE06": ["+1", "−1"], "HISS": ["+1", "−1"], "TASK": ["+1", "−1"], "r²SCAN": ["+1", "−1"]}, "charge_transition_levels": [{"charges": "+1/−1", "eV": {"HSE06": 0.93, "HISS": 1.16, "TASK": 0.51, "r²SCAN": 0.53}, "against Si": {"in the gap": ["HSE06", "HISS", "TASK", "r²SCAN"]}, "in_HSE06": {"both_charges_can_be_the_lowest": true, "mass_weighted_distortion_angstrom_root_u": 11.4, "note": "The two charges differ in their bonds, so the distortion and any relaxation energy include that rebonding, which may have a barrier.", "from the edges of Si, eV": {"over_valence": 0.93, "under_conduction": 0.19}, "from the edges of amorphous SiO₂, eV": {"over_valence": 4.51, "under_conduction": 2.96}, "from the edges of amorphous ZrO₂, eV": {"over_valence": 4.03, "under_conduction": 1.04}, "eV in a cell of twice the area": 0.93}}], "charge_states": [{"charge": "+1", "formation_energy_eV": {"HSE06": -0.28, "HISS": -0.46, "r²SCAN": 0.1}, "in_HSE06": {"net_spin_moment_mu_B": 0, "atoms": [{"atom": "H290", "bonds_angstrom": {"O132": 0.971}, "iao_charge": 0.41}, {"atom": "O132", "bonds_angstrom": {"H290": 0.971, "Si271": 1.643, "Zr239": 2.427}, "bond_angles_degrees": [109.4, 114.4, 123.2], "iao_charge": -0.8, "iao_charge_in_the_clean_stack": -0.9}, {"atom": "Zr285", "bonds_angstrom": {"O183": 2.039, "O234": 2.045, "O151": 2.056, "O231": 2.073, "O179": 2.127, "O225": 2.13}, "iao_charge": 1.57, "iao_charge_in_the_clean_stack": 1.57}], "new_bonds_angstrom": {"O132–H290": 0.97}, "broken_bonds_angstrom": {"O132–Zr285": 3.34}, "largest_move_of_a_host_atom_angstrom": {"within 5 Å": 0.71, "beyond": 0.22}, "included_correction_for_periodic_images_eV": -0.07, "near_atoms_angstrom": {"H290": [0.0, 0.0, 0.0], "O132": [-0.11, 0.19, 0.95], "O120": [-0.52, -0.82, -1.81], "Si271": [0.7, 1.53, 1.47], "O241": [-0.36, -2.38, 0.26], "O236": [0.63, 1.42, -1.99], "Si254": [-1.19, -2.11, -1.1], "O127": [2.14, 1.4, 0.79], "Si119": [-0.61, 0.57, -2.64], "Zr239": [-0.17, -1.89, 2.19], "O143": [-0.01, 2.91, 1.03], "O156": [-2.7, -1.63, -0.74], "O231": [-1.56, -0.72, 2.95], "O215": [1.59, -0.98, 2.94], "O225": [0.5, 1.53, 3.1], "O272": [-2.13, 1.18, -2.53], "Si160": [2.12, 1.83, -2.51], "Zr285": [-1.45, 1.14, 3.85], "O183": [-2.86, 2.01, 2.66], "O151": [-0.55, 0.2, 5.44], "O179": [-3.12, 0.18, 4.76], "O234": [-2.01, 2.7, 5.06]}}, "change of HSE06's formation energy in a cell of twice the area, eV": 0.03, "higher_forms_without_the_electronic_search": {"HSE06": [{"eV_higher": 0.14, "net_spin_moment_mu_B": 0, "new_bonds_angstrom": {"O163–Si189": 1.66, "O259–H290": 0.96}, "broken_bonds_angstrom": {"Si189–O259": 3.12}}], "r²SCAN": [{"eV_higher": 0.07, "net_spin_moment_mu_B": 0, "new_bonds_angstrom": {"O163–Si189": 1.67, "O259–H290": 0.97}, "broken_bonds_angstrom": {"Si189–O259": 3.11}}, {"eV_higher": 0.28, "net_spin_moment_mu_B": 0, "new_bonds_angstrom": {"O221–H290": 0.97}}, {"eV_higher": 0.55, "net_spin_moment_mu_B": 0, "new_bonds_angstrom": {"O244–Zr253": 2.5, "O259–H290": 0.99}, "broken_bonds_angstrom": {"Zr253–O259": 3.61}}, {"eV_higher": 0.82, "net_spin_moment_mu_B": 0, "new_bonds_angstrom": {"O231–H290": 1.0}, "broken_bonds_angstrom": {"O132–Zr285": 3.36}}]}}, {"charge": "−1", "formation_energy_eV": {"HSE06": 1.59, "HISS": 1.85, "r²SCAN": 1.16}, "in_HSE06": {"net_spin_moment_mu_B": 0, "atoms": [{"atom": "H290", "bonds_angstrom": {"Zr253": 1.961, "Zr260": 2.05, "Zr285": 2.164}, "bond_angles_degrees": [98.2, 117.4, 132.8], "iao_charge": -0.27}, {"atom": "Zr253", "bonds_angstrom": {"H290": 1.961, "O197": 2.016, "O195": 2.064, "O179": 2.074, "O121": 2.088, "O231": 2.144}, "iao_charge": 1.52, "iao_charge_in_the_clean_stack": 1.61}, {"atom": "O259", "bonds_angstrom": {"Si189": 1.6, "Zr260": 2.002}, "bond_angles_degrees": [150.9], "iao_charge": -0.87, "iao_charge_in_the_clean_stack": -0.87}], "new_bonds_angstrom": {"O190–Zr230": 2.59, "Zr253–H290": 1.96, "Zr260–H290": 2.05, "Zr285–H290": 2.16}, "broken_bonds_angstrom": {"Zr253–O259": 3.3}, "largest_move_of_a_host_atom_angstrom": {"within 5 Å": 0.89, "beyond": 0.21}, "localised_orbitals": [{"eV": -2.37, "spin": "both", "filling": 1.0, "share_on_the_near_atoms": 0.74, "largest_shares": {"H290": 0.24, "O183": 0.15, "O259": 0.15, "O231": 0.1}}], "included_correction_for_periodic_images_eV": -0.07, "near_atoms_angstrom": {"O132": [-0.52, 0.34, 1.59], "O120": [-0.71, -0.92, -1.98], "O241": [-0.41, -2.26, 0.28], "Si271": [0.54, 1.55, 1.64], "O236": [0.55, 1.35, -1.99], "O127": [1.92, 1.33, 0.86], "Si254": [-1.26, -2.14, -1.08], "Si119": [-0.73, 0.55, -2.61], "Zr239": [-0.13, -1.79, 2.2], "O143": [-0.08, 2.96, 1.11], "O156": [-2.81, -1.86, -0.76], "O215": [1.61, -0.85, 2.99], "O272": [-2.24, 1.18, -2.48], "Si160": [2.05, 1.76, -2.5], "O225": [0.52, 1.75, 3.29], "O231": [-1.6, -1.13, 3.31], "Zr285": [-1.59, 0.98, 3.51], "H290": [-3.25, 0.19, 2.38], "Si189": [-3.99, -1.82, 0.34], "O121": [-3.41, -2.32, 1.79], "O259": [-4.54, -0.33, 0.53], "Zr260": [-4.38, 1.51, 1.29], "Zr253": [-3.73, -1.29, 3.58], "O179": [-3.15, 0.32, 4.76], "O195": [5.17, -0.8, 3.36], "O197": [-3.44, -3.18, 4.23]}}, "change of HSE06's formation energy in a cell of twice the area, eV": 0.01, "higher_forms_without_the_electronic_search": {"r²SCAN": [{"eV_higher": 0.07, "net_spin_moment_mu_B": 0, "new_bonds_angstrom": {"Zr253–H290": 1.95, "Zr260–H290": 2.07, "Zr285–H290": 1.97}}, {"eV_higher": 0.63, "net_spin_moment_mu_B": 0, "new_bonds_angstrom": {"Zr216–H290": 1.95, "Zr239–H290": 1.93}, "broken_bonds_angstrom": {"O173–Zr208": 2.84, "Zr239–O273": 2.91}}, {"eV_higher": 0.8, "net_spin_moment_mu_B": 0, "new_bonds_angstrom": {"O183–H290": 0.99, "O225–Zr274": 2.68}}, {"eV_higher": 1.03, "net_spin_moment_mu_B": 0, "new_bonds_angstrom": {"O163–Si189": 1.67, "O225–Zr274": 2.75, "O259–H290": 0.97}, "broken_bonds_angstrom": {"Si189–O259": 3.07}}, {"eV_higher": 1.09, "net_spin_moment_mu_B": 0, "new_bonds_angstrom": {"O121–Zr239": 2.37, "Si189–H290": 1.73, "Zr239–H290": 1.95}, "broken_bonds_angstrom": {"Zr239–O273": 3.22, "Zr239–O286": 3.45}}]}}], "charges_tried_and_not_held": {"r²SCAN": {"0": "the charge or a change of bonds went elsewhere in the stack"}}, "agreement_of_the_functionals": {"formation_energies_of_one_sign": "1 of 2"}, "run_times": ["r²SCAN relaxation in our DFT code, 24 runs (289 to 290 atoms): 106 to 1,311 s each on 16 vCPUs (AMD EPYC, Intel Xeon, Intel Xeon Platinum 8259CL).", "search of the defect's forms with the learned potential PET-MAD, 2 runs (290 atoms): 512 to 528 s each on 16 vCPUs (AMD EPYC, Intel Xeon).", "r²SCAN single point with a search for lower states in our DFT code, 3 runs (289 to 290 atoms): 267 to 778 s each on 16 vCPUs (AMD EPYC, Intel Xeon).", "r²SCAN rough single points on the proposed forms in our DFT code, 8 runs (290 atoms): 80 to 350 s each on 16 vCPUs (AMD EPYC, Intel Xeon).", "relaxations with a learned potential, and not DFT, 4 runs (290 atoms): 10 to 24 s each on one shared H100.", "HSE06 relaxation in our DFT code, 5 runs (289 to 290 atoms): 306 to 803 s each on 32 vCPUs (AMD EPYC, AMD EPYC 9755).", "HSE06 single point with a search for lower states in our DFT code, 3 runs (289 to 290 atoms): 1,065 to 1,670 s each on 32 vCPUs (AMD EPYC).", "HISS single point with a search for lower states in our DFT code, 3 runs (289 to 290 atoms): 1,168 to 1,780 s each on 32 vCPUs (AMD EPYC).", "TASK single point with a search for lower states in our DFT code, 3 runs (289 to 290 atoms): 371 to 1,158 s each on 16 vCPUs (AMD EPYC, Intel Xeon).", "HSE06 relaxation in our DFT code, 3 runs (578 to 579 atoms): 58 to 68 s each on one H100."]}